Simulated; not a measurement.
{"formula": "MgCdSi2P4", "space_group": "I-4", "property": "point defect", "of": {"defect": "C on P's site"}, "method": {"name": "DD-RSH-CAM supercell at one k-point, with the atoms held where r²SCAN left them after a search in PBEsol, and corrected for its size", "program": "VASP 6.6.1, with our DFT code for the band gap and the permittivities, and pydefect 0.10.1 for the correction", "known_error": "Four deep acceptors' levels were 0.4 to 1.2 eV deeper than measured."}, "notes": ["Charges from +1 to −1 were calculated, in a supercell of 48 atoms whose images lie 10.4 Å apart. There, at one mean-value k-point, away from Γ, VASP relaxed six defect structures with PBEsol, and then, with r²SCAN, the best at each charge that the defect held. A relaxation stops, often at its first step in the second functional, once it is predicted to gain under 4 meV more in the first or 8 meV in the second, and that gain is counted. One that runs out of steps may have up to 50 meV left. The size correction (after Kumagai and Oba) uses a static permittivity of 10.9 to 11.1 by axis.", "Only the nearest neighbours are listed, so longer bonds may be left out.", "The remaining notes are on the crystal's structure and ground state.", "The gap in r²SCAN is typically 20 to 30% too narrow, by our tests."], "structure": {"cell": {"a": 5.702, "c": 10.355}, "sites": [["Mg", "2a", 0, 0, 0], ["Cd", "2c", 0, 0.5, 0.25], ["Si", "2b", 0, 0, 0.5], ["Si", "2d", 0, 0.5, 0.75], ["P", "8g", 0.2056, 0.253, 0.6231]], "relaxed_in": "r²SCAN", "starting_structure": "a calculated one from the Open Quantum Materials Database"}, "values": {"host_band_gap_eV": 2.21, "stable_charges": [0, -1], "further_charges_may_be_stable": true, "transition_levels": [{"charges": "0/-1", "above_valence_band_eV": 0.4, "below_conduction_band_eV": 1.81}]}, "ground_state": {"method": "r²SCAN", "program": "our DFT code", "energy_above_hull_meV_per_atom": 0, "magnetic_order": "none"}, "notes_on_the_results": {"notes": ["VASP then ran DD-RSH-CAM on three of the defect's structures and on the perfect cell, with the atoms held. Those are the states that were stable in r²SCAN or might become so, and the hybrid hasn't tested any other charge. The valence-band top is the perfect cell's highest level, moved by r²SCAN's step from its k-point to the true top, and the gap of 2.2 eV is DD-RSH-CAM's by our DFT code. DD-RSH-CAM's share of exact exchange falls from 100% at short range to 12% at long range, which is the inverse of the crystal's electronic permittivity, and is half way between at 0.4 Å.", "As the Fermi level rises through the gap, the defect's charge goes from 0 to −1. (0/−1) lies 0.40 eV above the valence-band top and 1.81 eV below the conduction-band bottom. No positive state was found to be stable in the gap (but no starting structure put a second hole into the first one's distortion).", "Counting from the valence-band top, the study from r²SCAN's energies, in HSE06's gap of 2.1 eV, has (0/−1) at 0.28 eV. That puts (0/−1) 1.83 eV below HSE06's conduction-band bottom. That study's energy at a charge of 0 isn't plain r²SCAN's, whose self-interaction tends to spread a carrier. The trapped hole's energy is taken from its orbital, as calculated in the same structure without that carrier.", "At a charge of −1, it has 2 Si at 1.85 Å, 1 Mg at 2.21 Å and 1 Cd at 2.32 Å, where P had 2 Si at 2.25 Å, 1 Mg at 2.54 Å and 1 Cd at 2.57 Å. At a charge of 0, with one unpaired electron and 46% of the atoms' spin on one C, it has 2 Si at 1.87 Å, 1 Mg at 2.27 Å and 1 Cd at 2.50 Å, where P had 2 Si at 2.25 Å, 1 Mg at 2.54 Å and 1 Cd at 2.57 Å."]}, "run_times": {"this_property": ["Our DFT code, r²SCAN DFPT permittivity and Born charges with their ground state (8 atoms, 5×5×5 k-mesh, further k-points of its own for the field's response): 16 s on 16 vCPUs (AMD EPYC).", "Our DFT code, RPA@r²SCAN dielectric matrix at one q-point with its ground state (8 atoms, 4 k-points, 702 empty bands, 150 eV screening cutoff): 11 s on 16 vCPUs (AMD EPYC).", "Our DFT code, DD-RSH-CAM single point (8 atoms, 4×4×4 k-mesh): 31 s on 16 vCPUs (AMD EPYC).", "Our DFT code, DD-RSH-CAM's screened stand-in single point with band energies (8 atoms, 4×4×4 k-mesh, bands at 2 k-points): 39 s on 16 vCPUs (AMD EPYC).", "Our DFT code, r²SCAN single point (8 atoms, 4×4×4 k-mesh): 4 s on 4 vCPUs (AMD EPYC 9R05).", "Our DFT code, HSE06 single point with band energies (8 atoms, 4×4×4 k-mesh, bands at 2 k-points): 31 s on 16 vCPUs (AMD EPYC).", "Our DFT code, r²SCAN single point with band energies (8 atoms, 5×5×5 k-mesh, bands at 4 k-points): 8 s on 4 vCPUs (Intel Xeon 6975P-C).", "Our DFT code, r²SCAN DFPT Γ-point phonons, permittivity and Born charges with their ground state (8 atoms, 5×5×5 k-mesh, further k-points of its own for the field's response): 2.2 min on 4 vCPUs (Intel Xeon Platinum 8488C).", "pydefect, finite-size charge corrections, 15 runs: 2 to 3 s each on 4 vCPUs, summing to 33 s.", "Its runs, timed or not, include those on the perfect crystal, and the semilocal search for the defect's structures."]}}